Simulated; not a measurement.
{"formula": "La6MgTe8", "space_group": "Fm-3m", "property": "optical response and colour of a metal", "method": {"name": "r²SCAN+rVV10", "program": "dft", "known_error": "In our tests on 21 metals, its reflectance near 633 nm missed the measured one by 4 percentage points in the median, but by 19 to 28 in copper, TiN and AuAl₂, and in an earlier test by 38 in VN."}, "notes": ["The spectrum is that of independent particles, without local fields or spin–orbit coupling. The free electrons' damping isn't calculated, but taken as 0.1 eV. The transitions between bands are smeared by 0.1 eV, and their lifetimes, which would smooth peaks and dips, are left out.", "A reflectance is a flat surface's at normal incidence, and the colour is that of its mirror reflection in daylight. They and ε are means over polarisations. The film is free-standing and has that mean ε, and the sunlight is AM1.5G. The sphere is far smaller than the wavelength, and a value for a range is a mean over photon energy.", "r²SCAN+rVV10 misplaces the f levels of La, so the transitions from or to them are unreliable.", "The lowest plasmon is taken as the first energy at which ε₁ rises through zero with an ε₂ under 2, or under 5 if that zero is sharp. The strongest peak of energy loss can lie far higher. Over 8 eV ε₁ often grazes zero, so the plasmon can be many eV wide, and another zero could have counted. Its energy hasn't been tested against measurement."], "structure": {"cell": {"a": 12.846}, "sites": [["Mg", "4a", 0, 0, 0], ["La", "24d", 0, 0.25, 0.25], ["Te", "8c", 0.25, 0.25, 0.25], ["Te", "24e", 0.2392, 0, 0]], "relaxed_in": "r²SCAN+rVV10", "starting_structure": "a guess, made by putting other elements into a known structure and scaling its cell"}, "values": {"unscreened_plasma_energy_of_free_electrons_eV": 3.48, "lowest_plasmon_eV": 12.27, "interband_onset_eV": null, "reflectance_percent": {"450 nm": 24, "550 nm": 16, "633 nm": 16, "650 nm": 16}, "permittivity_at_633_nm": {"ε1": 3.8, "ε2": 2.7}, "interband_ε2": {"0.5 eV": 1.3, "0.75 eV": 1.0, "1 eV": 1.8, "1.25 eV": 3.4, "1.5 eV": 2.5, "2 eV": 2.4, "3 eV": 4.1, "5 eV": 9.1}, "colour_CIELAB": {"L*": 47, "a*": 4, "b*": -15, "C*": 15}, "sunlight_absorbed_by_an_opaque_piece_percent": 69, "daylight_through_a_10_nm_film_percent": 79, "absorption_of_a_small_sphere_in_water_um2_per_um3": {"400 to 700 nm": 5.7, "700 to 1350 nm": 18}, "mean_interband_ε2_from_800_to_2500_nm": 2.0}, "ground_state": {"method": "r²SCAN+rVV10", "program": "dft", "energy_above_hull_meV_per_atom": 30, "magnetic_order": "none"}, "notes_on_the_results": {"notes": ["The mean ε₁ first rises through zero at 1.24 eV, but with an ε₂ of 4.0 that is too damped to count as a plasmon. With such a loss a zero counts only if its width is under a fifth of its energy, and this one's width is more than that energy. The lowest zero that is sharp, or has little loss, is the plasmon at 12.27 eV.", "Up to 8 eV, the mean ε₂ of the transitions between bands has local peaks of 3.4 at 1.3 eV, 9.8 at 3.8 eV and 9.4 at 4.9 eV. It is already over 1 at 0.3 eV, the lowest energy that is looked at, so no onset is given. A clear window, in which it stays under 1 just above the plasmon, is looked for only where the plasmon lies under 5 eV.", "Between 0.5 and 5 eV, a small sphere of it in water absorbs with its most prominent peak at 1.00 eV, where its cross-section for each volume is 36 μm² per μm³ and ε is −3.7 + 3.0i. The sphere's plasmon needs ε₁ near −3.5 and a small ε₂."]}, "run_times": {"this_property": ["r²SCAN+rVV10 single point with independent-particle optics (15 atoms, 5×5×5 k-mesh, 315 bands, k·p interpolation between the k-points): 2.7 min on 4 vCPUs (Intel Xeon)."]}}